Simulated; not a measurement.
{"formula": "Ti7V6", "space_group": "R-3m", "property": "Bader charges", "method": {"name": "r²SCAN, with Bader's analysis of the density", "program": "our DFT code", "known_error": "In our tests on over 100 crystals, our DFT code's and VASP's mean charges of an element differed by 0.01 e in the median, and by about 0.3 e at most, in perchlorates, where our DFT code's match a calculation with all the electrons."}, "notes": ["Sites are numbered by element in the order of the structure's list, and are given only where an element's atoms differ by 0.05 e or more.", "A Bader charge is not an oxidation state: in a salt it's usually smaller, and in an alloy it also counts how the atoms share the space.", "Our own script averages the atoms' charges, and gives any maximum of the density on a bond between two like atoms of a non-metal or metalloid to those atoms.", "Electrons between the atoms, as in an electride, count as an atom's unless the density has a maximum there.", "The remaining notes are on the crystal's structure and ground state.", "r²SCAN can give a metal moments that are too large, or that the real one lacks, and can choose the wrong order."], "structure": {"cell": {"a": 4.912, "c": 28.962}, "sites": [["Ti", "3a", 0, 0, 0], ["Ti", "6c", 0, 0, 0.1666], ["Ti", "6c", 0, 0, 0.3521], ["Ti", "6c", 0, 0, 0.4569], ["V", "18h", 0.1648, 0.8352, 0.7441]], "relaxed_in": "r²SCAN", "starting_structure": "a calculated one from the Open Quantum Materials Database"}, "values": {"mean_charges_e": {"Ti": 0.63, "V": -0.74}, "charges_of_unlike_sites_e": {"Ti1": 0.34, "Ti2": 0.73, "Ti3": 0.92, "Ti4": 0.39}, "mean_basin_volumes_Å3": {"Ti": 13.9, "V": 17.4}}, "ground_state": {"method": "r²SCAN", "program": "our DFT code", "energy_above_hull_meV_per_atom": 152, "magnetic_order": "ferromagnetic"}, "run_times": {"this_property": ["Our DFT code, r²SCAN single point with Bader charges (13 atoms, 500 k-points, spin-polarised): 83 s on 16 vCPUs (Intel Xeon)."]}}